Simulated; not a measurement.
{"formula": "Ba3V2O8", "space_group": "R-3m", "property": "the band gap in LAK, TASK, mTASK or HLE17, semilocal stand-ins for a hybrid", "method": {"name": "a meta-GGA made for gaps, starting from the crystal as relaxed in r²SCAN", "program": "VASP 6.6.1", "settings": {"functional": "TASK"}, "run_in": "TASK", "in_general": "Each meta-GGA is self-consistent on the ground state's structure and magnetic order, without spin–orbit coupling. Against measured gaps, our mean signed errors for s–p semiconductors and for insulators over 4.5 eV were: TASK +0.1 and −0.5 eV, mTASK +0.4 and +0.5, LAK −0.2 and −2.4, HLE17 −0.3 and −1.7, and r²SCAN −0.6 and −2.5. All were low for oxides with empty d shells, and TASK averaged −0.7 in oxides and fluorides. VASP gives the levels, and our own scripts find the band edges. Any check in GPAW calls Libxc through a wrapper of our own for LAK and HLE17, and makes some of its PAW files afresh."}, "values": {"band_gap_in_TASK_in_eV": 4.61, "excess_of_the_least_direct_gap_over_the_band_gap_in_TASK_in_eV": 0.14}, "structure": {"cell": {"a": 5.79, "c": 21.344}, "sites": [["Ba", "3a", 0, 0, 0], ["Ba", "6c", 0, 0, 0.2051], ["V", "6c", 0, 0, 0.4072], ["O", "6c", 0, 0, 0.3276], ["O", "18h", 0.161, 0.839, 0.5657]], "relaxed_in": "r²SCAN", "starting_structure": "a measured one from the Crystallography Open Database"}, "notes_on_the_results": {"notes": ["Band gap in TASK, by VASP, on the structure that r²SCAN gave: 4.61 eV, indirect, from the zone-boundary point k = (0, 0, 1.5) to the zone-boundary point k = (0.5, 0, 0.5). The least direct gap is 4.75 eV, at the zone-boundary point k = (0.5, 0, 0.5). Here k is in the reciprocal axes of the conventional cell.", "Band gap in r²SCAN itself, by our DFT code in the ground state: 4.19 eV, indirect, from the zone-boundary point k = (0, 0, 1.5) to the zone-boundary point k = (0.5, 0, 0.5)."]}, "run_times": {"this_calculation": ["VASP, TASK ground state and band-edge search (13 atoms, 4×4×4 k-mesh): 5.0 min on 16 vCPUs (AMD EPYC)."]}}